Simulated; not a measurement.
{"formula": "Zr3Nb2Ge3", "space_group": "P6_3/mcm", "property": "plasma frequency and Fermi velocity", "method": {"name": "r²SCAN", "program": "The DFT code and BoltzTraP2 26.3.1", "known_error": "In our tests on 28 metals, its plasma frequencies missed the measured ones by 13% in the median and were mostly too high, most of all in the magnets Fe and FeSn, at 1.7 and 2.6 times the measured."}, "notes": ["BoltzTraP2 interpolated the bands from 2700 irreducible k-points. The sums over the Fermi surface are at 300 K, without spin–orbit coupling. The plasma frequency is Drude's, unscreened. All electrons are taken to have one mean free path λ, which isn't calculated. Correlations that make electrons heavier are left out."], "values": {"plasma_frequency_eV": 2.6, "rms_fermi_velocity_1e5_m_per_s": 2.94, "resistivity_times_mean_free_path_1e-16_ohm_m2": 24.1, "lowest_plasma_frequency_eV": 2.04, "highest_plasma_frequency_eV": 3.46, "resistivity_times_mean_free_path_along_best_axis_1e-16_ohm_m2": 17.0, "resistivity_times_mean_free_path_along_worst_axis_1e-16_ohm_m2": 30.4}, "structure": {"cell": {"a": 7.944, "c": 5.446}, "sites": [["Zr", "6g", 0.257, 0, 0.25], ["Nb", "4d", "1/3", "2/3", 0], ["Ge", "6g", 0.6096, 0, 0.25]], "relaxed_in": "r²SCAN", "starting_structure": "a calculated one from the Alexandria database"}, "ground_state": {"method": "r²SCAN", "program": "dft", "energy_above_hull_meV_per_atom": 19, "magnetic_order": "none"}, "notes_on_the_results": {"notes": ["The plasma frequency is 2.04 eV in the ab plane and 3.46 along c, with a root mean square of 2.60. On their own k-mesh, these sums have 0.56 states per eV and atom at the Fermi level.", "The resistivity times λ is 30.4 × 10⁻¹⁶ Ω m² in the ab plane and 17.0 along c, with a harmonic mean of 24.1."]}, "run_times": {"this_property": ["r²SCAN single point with band energies, 13 runs (16 atoms, 175 k-points): from 9 s (bands at 35 k-points) to 71 s (bands at 900 k-points) on 16 vCPUs (AMD EPYC), summing to 7.5 min.", "BoltzTraP2, band interpolation and Boltzmann transport, 6 runs (16 atoms): from 3 s (7 bands, 35 irreducible k-points) to 75 s (8 bands, 2,700 irreducible k-points) on 4 vCPUs (AMD EPYC), summing to 1.7 min.", "Together these used 2.1 vCPU-hours."]}}